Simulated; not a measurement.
{"formula": "Ba2CeCo2O6", "space_group": "C2/m", "property": "refractive index and optical absorption", "method": {"name": "r²SCAN+U by independent particles, moved to HSE06's gap, without excitons, local fields, phonons or spin–orbit coupling", "program": "dft", "known_error": "We have no test on magnets, and in our tests on 54 other crystals with direct gaps over 1.2 eV, it missed the refractive index measured below the gap by 3% on average."}, "notes": ["In a magnet one shift for all transitions is crude, and those within an ion's own shell, which colour many such crystals, are missing. r²SCAN+U misplaces the f levels of Ce, so the transitions from or to them are unreliable.", "The onsets share the error of HSE06's gap. In our tests on 44 magnetic insulators of 3d metals, HSE06 missed the measured gap, mostly an edge of absorption, by 0.7 eV on average, and was usually too wide.", "The remaining notes are on the crystal's structure and ground state.", "In our tests on oxides, the gap in r²SCAN with a U missed measured ones by 0.5 eV on average, and was about as often too wide as too narrow.", "r²SCAN+U can choose the wrong magnetic order, or give one to a crystal that really has none.", "With a U, an order of the d orbitals can distort a crystal far more than it really does."], "values": {"refractive_index_at_long_wavelengths": 2.08, "electronic_permittivity": 4.33, "refractive_index_at_589_nm": 2.18, "refractive_index_at_589_nm_by_polarisation": {"at 26° from c": 2.14, "along b": 2.15, "at 56° from a": 2.24}, "birefringence_at_long_wavelengths": 0.079, "birefringence_at_589_nm": 0.101, "abbe_number": 12, "onset_of_direct_absorption_at_1_per_μm_eV": 2.91, "onset_above_band_gap_eV": 0.14, "onset_of_direct_absorption_at_10_per_μm_eV": 3.15, "direct_absorption_at_589_nm_per_μm": 0, "efficiency_of_an_ideal_solar_cell_0.5_μm_thick_by_direct_absorption_percent": 5.2}, "structure": {"cell": {"a": 10.608, "b": 5.967, "c": 6.636, "beta": 120.52}, "sites": [["Ba", "4i", 0.2155, 0, 0.6779], ["Ce", "2a", 0, 0, 0], ["Co", "4i", 0.439, 0, 0.254], ["O", "4i", 0.2391, 0, 0.1144], ["O", "8j", 0.0561, 0.2498, 0.2911]], "relaxed_in": "r²SCAN+U (U = 1 eV on Ce and 2.3 eV on Co)", "starting_structure": "a calculated one from the Alexandria database"}, "ground_state": {"method": "r²SCAN+U", "program": "dft", "energy_above_hull_meV_per_atom": 64, "magnetic_order": "antiferromagnetic"}, "notes_on_the_results": {"notes": ["Every transition is moved up by 1.09 eV, which makes the least direct gap 2.80 eV, as in HSE06. The band gap in HSE06 is 2.77 eV, and without phonons nothing is absorbed between the two.", "The transition across r²SCAN+U's least direct gap is forbidden or nearly so: its Kane energy 2|p|²/m is under 0.01 eV. No transition at that point up to 3.0 eV higher has a mean Kane energy of 1 eV.", "Some polarisation reaches 1 per μm at 2.86 eV, and at 3.05 eV all of them do, a spread of 0.19 eV. The first polarisation lies at 20° from c and the last at 24° from a, 58° apart. In between, the strongest absorption falls back to 0.64 per μm, at 2.98 eV.", "Up to 10 eV, the mean ε₂, smoothed by 0.1 eV, has peaks of 2.2 at 4.2 eV, 2.3 at 4.8 eV, 3.8 at 6.9 eV and 4.2 at 9.4 eV.", "Sunlight (AM1.5G) offers 3.3 mA/cm² above the band gap of 2.77 eV, of which a film 500 nm thick on a mirror, with no reflection at its front, absorbs 2.3. With only the radiative loss of a perfect absorber with that gap, a film's efficiency would be 5.2%.", "The remaining notes are on the crystal's structure and ground state.", "The crystal's relaxation began in space group R-3m with 11 atoms in the primitive cell, and didn't keep that symmetry."]}, "run_times": {"this_property": ["HSE06 single point with band energies (22 atoms, 24 k-points, bands at 4 k-points, spin-polarised): 12 min on 16 vCPUs (Intel Xeon).", "r²SCAN+U single point with independent-particle optics, 2 runs (22 atoms, 120 k-points, spin-polarised): 5.1 min (1 k-point for the optics, 97 empty bands) and 69 min (138 empty bands, k·p interpolation between the k-points) on 16 vCPUs (Intel Xeon).", "Together these used 23 vCPU-hours."]}}